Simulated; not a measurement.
{"formula": "Si", "space_group": "Fd-3m", "property": "sound speeds, the Debye temperature, and rough estimates of the thermal conductivity", "method": {"name": "Christoffel's equation for sound, starting from the crystal as relaxed in vdW-DF-cx", "program": "VASP 6.6.1", "run_in": "vdW-DF-cx", "by_quantity": ["Debye temperature, longitudinal speed of sound, transverse speed of sound: vdW-DF-cx, from the elastic constants"], "in_general": "The elastic constants, from strained cells in the ground state's own method, give the speeds and the Debye temperature. Cahill's model gives the conductivity of a glass, and Slack's formula a rough one for the crystal, with no scattering calculated and the anharmonicity guessed from Poisson's ratio. In our test on 51 measured crystals, with r²SCAN's elastic constants, Slack's was typically off by a factor of 2.6, either way. The ground state's own program gives the stresses. Our own scripts fit the elastic constants to them, and apply the published formulas."}, "values": {"longitudinal_sound_speed_of_a_polycrystal_in_km/s": 8.71, "shear_sound_speed_of_a_polycrystal_in_km/s": 5.18, "Debye_mean_of_the_sound_speeds_in_km/s": 5.71, "highest_sound_speed_in_any_direction_in_km/s": 9.12, "lowest_sound_speed_in_any_direction_in_km/s": 4.5, "acoustic_impedance_of_a_polycrystal_in_MRayl": 20.1, "Debye_temperature_from_the_elastic_constants_in_K": 624, "least_lattice_thermal_conductivity_at_300_K_by_Cahill's_model_in_W/(m_K)": 1.12, "lattice_thermal_conductivity_at_300_K_by_Slack's_formula_in_W/(m_K)": 65.1}, "structure": {"origin_choice": 2, "cell": {"a": 5.448}, "sites": [["Si", "8a", 0.125, 0.125, 0.125]], "relaxed_in": "vdW-DF-cx", "starting_structure": "a measured one from the Crystallography Open Database"}, "notes_on_the_results": {"notes": ["Sound, from the elastic constants by VASP's vdW-DF-cx: in a polycrystal 8.71 km/s lengthwise and 5.18 in shear, from a bulk modulus of 92.4 GPa, a shear modulus of 61.8 GPa and a density of 2.31 g/cm³. Its acoustic impedance is 20.1 MRayl.", "The three waves' speeds in km/s are 8.19, 5.68 and 5.68 along a. Over all directions they range from 4.50 to 9.12.", "Debye temperature: 624 K, from a mean speed of 5.71 km/s, which is over the single crystal's directions and weights the slowest waves most.", "Cahill's model gives 1.12 W/(m K) at 300 K for the conductivity that its lattice would have as a glass, which is roughly the least that it could have.", "Slack's formula gives 65 W/(m K) at 300 K, for 2 atoms in the primitive cell and a Grüneisen parameter of 1.39, which is only guessed from Poisson's ratio, 0.23. No scattering of phonons was calculated."]}, "run_times": {"this_calculation": ["The learned potential PET-OMat, finite-difference Hessian to precondition DFT's relaxation, 2 runs (2 atoms): 9 s each on 4 vCPUs (AMD EPYC).", "VASP, vdW-DF-cx relaxation in a fixed cell for the elastic constants, 2 runs (2 atoms, 11×11×11 k-mesh, 2 steps): 34 to 36 s each on 16 vCPUs (AMD EPYC).", "Together these used 20 vCPU-minutes."]}}